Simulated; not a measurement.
{"formula": "Ca2NiCu", "space_group": "Amm2", "property": "electric field gradients and quadrupole couplings", "method": {"name": "r²SCAN", "program": "our DFT code", "known_error": "In our tests on 74 crystals, 83 quadrupole couplings of various elements lay typically 10% from the measured ones, and within 25% four times in five, though small ones can be far off."}, "notes": ["The gradients are for atoms at rest. Vzz is the tensor's principal value of largest size. A coupling is the size of eQVzz/h, for the isotope's tabulated quadrupole moment Q (Stone, IAEA, INDC(NDS)-0833, 2021). A site's number counts its element's sites in the structure's order.", "The gradient at Ni is less sure than the known error says. In our repeats of gradients over 0.3 × 10²¹ V/m² that passed our other checks, our DFT code's and VASP's sizes differed by over a quarter at 17 of 48 sites of Ni and 12 of 44 of Ir, against 4% of all others."], "caution": "Some of these results are doubtful; see the notes after them.", "values": {"sites": {"Ca1": {"Vzz_1e21_V_per_m2": 1.14, "asymmetry": 0.94, "isotope": "43Ca", "quadrupole_coupling_size_MHz": 1.12, "highest_NQR_line_MHz": 0.217}, "Ca2": {"Vzz_1e21_V_per_m2": -1.34, "asymmetry": 0.1, "isotope": "43Ca", "quadrupole_coupling_size_MHz": 1.32, "highest_NQR_line_MHz": 0.284}, "Ni": {"Vzz_1e21_V_per_m2": 1.28, "asymmetry": 0.05, "isotope": "61Ni", "quadrupole_coupling_size_MHz": 5.02, "highest_NQR_line_MHz": 2.51}, "Cu": {"Vzz_1e21_V_per_m2": -2.94, "asymmetry": 0.95, "Vzz_axis": "along a", "isotope": "63Cu", "quadrupole_coupling_size_MHz": 15.7, "highest_NQR_line_MHz": 8.93}}}, "structure": {"cell": {"a": 4.098, "b": 4.137, "c": 10.613}, "sites": [["Ca", "2a", 0, 0, 0], ["Ca", "2b", 0.5, 0, 0.2831], ["Ni", "2a", 0, 0, 0.6963], ["Cu", "2b", 0.5, 0, 0.5855]], "relaxed_in": "r²SCAN", "starting_structure": "a calculated one from the Alexandria database"}, "ground_state": {"method": "r²SCAN", "program": "our DFT code", "energy_above_hull_meV_per_atom": 30, "magnetic_order": "none"}, "notes_on_the_results": {"notes": ["By Löwdin's projections, Cu's d orbitals hold 9.76 electrons, and dxy + dx²−y² − (dxz + dyz)/2 − dz² is +0.02, with z along the axis of Vzz. These counts move charge from anions to cations, so they compare only between sites with like neighbours, and to about 0.03 electron. A positive imbalance makes Vzz more positive, but uneven p orbitals, which aren't counted, often outweigh it.", "At Ca1, Ca2 and Ni, a coarser mesh of k-points may change the gradient by up to a quarter, or by 0.04 × 10²¹ V/m² where it is small.", "Where the asymmetry is near 1, Vzz's sign and axis say little."]}, "run_times": {"this_property": ["Our DFT code, r²SCAN single point with electric field gradients, 2 runs (4 atoms): 34 s (4,500 k-points) and 64 s (10,976 k-points) on 16 vCPUs (Intel Xeon).", "Our DFT code, r²SCAN single point (4 atoms, 2,304 k-points): 69 s on 4 vCPUs (Intel Xeon).", "Together these used 31 vCPU-minutes."]}}